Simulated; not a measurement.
{"material": "P4/mmm TiAlN₂(001) [rock salt (100)] on Fm-3m VN(100)", "family": "joints between two conductors", "design": {"substrate": "VN", "film": "TiAlN2", "fit": 1}, "method": "One abrupt interface between two stoichiometric slabs in vacuum, at 0 K, with the film strained to the substrate. Indices are on the axes of each space group's standard setting. Each crystal was relaxed beforehand in r²SCAN+rVV10 in VASP. The learned potential PET-MAD ranked its faces and endings, and with D3 chose the arrangement, and but for magnetic metals and some other magnets set the film's thinning and inner displacements and each slab's far face, which DFT holds as they are. r²SCAN+rVV10 in our DFT code (PAW, 480 eV, dipole correction) relaxed up to 6 Å on each side of the interface, and the same atoms of each slab alone, for up to three pairs of endings. The values are those of the pair with the highest work of separation less the cost of its two cuts, which is the potential's less what the bare slabs gain in DFT.", "check_against_measurements": {"summary": "The works were compared with published values for 30 pairs. The 6 pairs of solid elements, whose values rest on estimated surface energies, were 0.27 J/m² off (root mean square), but the 24 of a metal on a carbide, nitride or boride, mostly measured as liquid drops and then raised by 28% (the median by which the solid metals' calculated surface energies exceed their liquids' measured surface tensions), were 1.3 J/m² too high on average, and their differences hardly beat predicting none (1.15 against 1.26 J/m²). The work functions of 41 faces, nearly all of elements, were 0.31 eV off, and 0.11 eV too low on average. Works between other compounds, and the distance, are unchecked. About a fifth of the library was added after this comparison: most of its magnets, ordered alloys and semimetals, every crystal of over 24 atoms, and those with Pr, Nd or a noble gas.", "properties": {"work of separation": {"bar": "missed, with an error in a change of 1.18 J/m², against a bar of 0.45 and 1.44 for predicting no change", "least_change_taken_as_resolved": "1.45 J/m²"}, "contact potential": {"bar": "missed, with an error in a change of 0.41 eV, against a bar of 0.30 and 0.82 for predicting no change", "least_change_taken_as_resolved": "0.45 eV"}}}, "warnings": ["VN is taken to have no magnetic order, and so has no spin here, whether or not r²SCAN would give it a moment.", "Under this face, TiAlN₂'s ordered cell has planes with unlike shares of Al and Ti, where a random alloy's are alike. So its bare levels and the values belong to this ordering and ending, and needn't be the alloy's.", "TiAlN₂ is a small ordered cell, which stands for a crystal whose mixed atoms are usually disordered.", "Nothing tests how far the two crystals would react in time, or whether this interface could be grown. Other faces, endings or oxygen contents can give very different values."], "substrate": {"formula": "VN", "space_group": "Fm-3m", "lattice_lengths_A": [4.099, 4.099, 4.099], "face": "(100)", "cells_in_the_ending": 1, "outer_planes_before_relaxing": "VN, VN at 2.0 Å", "on_the_relaxed_bare_face": "each element's outermost atom lies at a depth of 0.0 Å for N and 0.3 Å for V", "bare_work_function_eV": 3.78}, "film": {"formula": "TiAlN2", "space_group": "P4/mmm", "lattice_lengths_A": [2.923, 2.923, 4.207], "face": "(001)", "cells_in_the_ending": 1, "outer_planes_before_relaxing": "TiN, AlN at 2.1 Å", "on_the_relaxed_bare_face": "each element's outermost atom lies at a depth of 0.0 Å for N, 0.0 Å for Ti and 2.1 Å for Al", "note": "The lattice lengths are the unstrained crystal's, and the bare levels the strained film's.", "bare_work_function_eV": 1.61}, "fit": "1 cell of TiAlN₂(001) on 1 of VN(100), with [010] along [011], in 8.4 Å² and 24 atoms; the film is strained by −0.8% and −0.8% in the plane and +1.0% along its normal", "values": {"work_of_separation_J_per_m2": 3.62, "shortest_distance_across_A": 2.02, "contact_potential_eV": -2.17}, "standard_errors": {}, "definitions": {"work_of_separation_J_per_m2": "The energy to part the interface into two relaxed slabs, with the film still strained.", "shortest_distance_across_A": "The shortest distance between an atom of the substrate and one of the film.", "contact_potential_eV": "The film's work function less the substrate's, on the bare faces that join."}, "search": ["the learned potential PET-MAD, with D3's dispersion, relaxed 32 placings of 2 pairs of endings, and has a work of separation of 3.97 J/m² for this one", "VN ends, before relaxing and in one cell of its face, in VN, VN at 2.0 Å", "TiAlN₂ ends, before relaxing and in one cell of its face, in TiN, AlN at 2.1 Å", "TiAlN₂'s indices are on its ordered cell's axes, and its (001) is the (100) face of its parent rock salt"], "other_endings": ["in the same DFT with TiAlN₂ ending in AlN, TiN at 2.1 Å, which ranks 0.14 J/m² behind: contact potential −1.27 eV and work of separation 3.49 J/m², with a bare work function of 2.51 eV for TiAlN₂ and Al–N nearest across (its joined cell's furthest atom, of V, moved 0.44 Å)"], "bonding": "shortest distance across 2.02 Å (Ti–N, the film's atom first); contacts within 1.17 times their covalent radii and 0.7 Å of both atoms' shortest: Ti–N 11.9 per nm² at 2.02 Å, N–V 11.9 per nm² at 2.17 Å", "structure": {"cell_A": [[2.899, 0.0, 0.0], [0.0, 2.899, 0.0], [0.0, 0.0, 36.0]], "symbols": "V N V N V N V N V N V N Al N Ti N Al N Ti N Al N Ti N", "substrate_atoms": 12, "positions_from_the_learned_potential_A": [[1.45, 1.45, 6.78], [0.0, 0.0, 6.53], [0.0, 2.9, 8.58], [1.45, 1.45, 8.69], [1.45, 1.45, 10.73], [0.0, 0.0, 10.73], [2.89, 0.22, 12.78], [1.44, 1.63, 12.72], [1.45, 1.35, 14.7], [0.0, 2.84, 14.8], [0.0, 2.89, 16.91], [1.45, 1.43, 16.77], [0.0, 2.88, 29.38], [1.45, 1.43, 29.47], [1.45, 1.43, 27.29], [0.0, 2.88, 27.29], [0.0, 2.88, 25.2], [1.45, 1.43, 25.2], [1.45, 1.43, 23.1], [0.0, 2.88, 23.13], [0.0, 2.88, 20.99], [1.45, 1.43, 21.04], [1.45, 1.43, 18.84], [0.0, 2.88, 19.02]], "relaxed_positions_A": [[1.45, 1.45, 6.78], [0.0, 0.0, 6.53], [0.0, 2.9, 8.58], [1.45, 1.45, 8.69], [1.45, 1.45, 10.73], [0.0, 0.0, 10.73], [2.89, 0.21, 12.76], [1.44, 1.6, 12.72], [1.45, 1.32, 14.72], [0.0, 2.83, 14.78], [0.0, 2.94, 16.83], [1.45, 1.47, 16.75], [0.0, 2.88, 29.46], [1.45, 1.43, 29.55], [1.45, 1.43, 27.38], [0.0, 2.88, 27.37], [0.0, 2.88, 25.28], [1.45, 1.43, 25.28], [1.45, 1.43, 23.16], [0.0, 2.88, 23.18], [0.0, 2.88, 20.98], [1.45, 1.43, 21.05], [1.45, 1.43, 18.78], [0.0, 2.88, 19.0]], "largest_force_eV_per_A": 0.049}, "run_times": ["structure search with the learned potential PET-MAD and D3 (24 atoms): 80 s on 16 vCPUs (AMD EPYC).", "r²SCAN+rVV10 relaxation of a slab in our DFT code, 5 runs (12 to 24 atoms): 16 to 54 s each on 16 vCPUs (AMD EPYC).", "r²SCAN+rVV10 single point of a slab in our DFT code, 5 runs (12 to 24 atoms): 7 to 30 s each on 16 vCPUs (AMD EPYC, Intel Xeon)."]}